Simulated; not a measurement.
{"fragment": "MoO2(NH)Cl2", "formula": "MoHNO2Cl2", "face": "β-Mo₂N(001)", "about": "Part of a network of reactions for the thermal atomic layer deposition of Mo2N on itself. The slab was cut from the crystal at rev-vdW-DF2's lattice (a = 4.244, c = 7.987 Å), and is 10.3 Å thick, with its lowest 67% of atoms held and Mo and N outermost. In rev-vdW-DF2 it had the lowest surface energy of 12 endings with the film's own formula, of 8 low-index faces that aren't polar, each in its smallest cell. In rev-vdW-DF2's tests of this slab with Cl, CO and an adatom, a finer k-mesh than the energies' moved an energy of adsorption by up to 0.03 eV (1.3%), a wider cell (where the site was the same) by 0.01 eV (0.4%), and more held layers by 0.01 eV (0.6%), where the percentages are of those energies' mean size. In rev-vdW-DF2 3.5% of the bulk crystal's phonon modes are imaginary, down to 125i cm⁻¹, so it may distort, though this slab didn't. By that functional's static energies this ending would take up more N wherever the film is stable, so a lone fragment here binds to a face that would probably be partly covered. Vibrations are taken on a rigid slab, so by the reduced mass the stretch of a bond to one of its N, other than H's, can be a quarter or more too low. The film is taken to be this form of the crystal, though it may grow in another, or be amorphous.", "method": "Plane-wave PAW DFT. rev-vdW-DF2 made the structures and vibrations, from starts that learned potentials proposed, and r²SCAN+rVV10, optB88-vdW and RPBE are single points on those structures. optB88-vdW is close kin to rev-vdW-DF2, so their agreement shows little, and RPBE has no dispersion, so it binds large fragments too weakly. A star marks what is adsorbed. Each fragment is alone in its cell on a clean face, where a film that grows is crowded and rough. Energies are electronic, with no zero-point energy unless they say so. The slab is Mo72N36, with its lowest 72 atoms held, in a cell of 1.08 nm² by 27.5 Å, with a dipole correction. Its k-mesh is 2×2 shifted for structures and 3×3 shifted for energies, which are extrapolated from a Gaussian smearing of 0.2 eV. Each energy had a search for lower electronic states. rev-vdW-DF2's also tested for a magnet, and the other methods have spin only where it found one. Free molecules and solids were relaxed in rev-vdW-DF2 too, in cells and meshes of their own, and each method has one cutoff for them and the slab. Atoms count as bonded within 1.22 times the sum of their covalent radii plus 0.1 Å, and hollows of different stacking aren't told apart. Wavenumbers are with the slab held still, so by the reduced mass the stretch of a bond to one of its atoms is too low, by up to about half where that atom is much the lighter.", "search": "The learned potential PET-MAD relaxed 112 starts, which were made by docking it at random sites. It then tried 96 changes to the lowest. Another learned potential relaxed 144 more starts. DFT relaxed 5 of the proposed structures.", "known_errors": ["Against 9 binding energies of H, O and small molecules on Ru, Rh and Ir, derived from measurements, the mean absolute error was 0.33 eV (29% of the mean size) in rev-vdW-DF2, 0.49 (43%) in r²SCAN+rVV10, 0.33 (29%) in optB88-vdW and 0.29 (25%) in RPBE. In rev-vdW-DF2, all of them were too strong. RPBE's error is mostly that of NH₃ and two alkanes, which it binds too weakly or not at all. In rev-vdW-DF2, 7 differences between them of over 0.2 eV (0.61 on average) were 25% off, and 100% had the right sign. So rev-vdW-DF2 missed our pass mark (0.2 eV and 25%, with differences under 50% off and 85% right in sign). Trends between faces are barely tested. No measured case had a halogen, a precursor or a large ligand, or was on Mo or a compound.", "In all 26 whole reactions that were checked against tabulated enthalpies (of metal halides, carbonyls and RuO₄), all four methods put the way from the gaseous precursor to the film too far uphill, by a mean 1.6 to 1.9 eV a molecule (47% to 57% of the mean size). Their spread doesn't show this error, and how it's shared among the steps is unknown.", "A random 75 early fragments were searched again, about three times as hard and from another seed. In rev-vdW-DF2 that found a state over 0.1 eV lower (3% of a mean formation energy) in 6 of them, by at most 0.8 eV. The larger ones among them had had about 50 to 65 starts on PET-MAD, where later ones have 112."], "first_starts_that_became_something_else_on_PET-MAD": {"MoO2(NH)Cl* + Cl*": 48, "MoO2(NH)* + 2 Cl*": 17, "MoO2Cl* + NH* + Cl*": 2, "MoO2Cl2* + NH*": 1, "others": 3}, "formation_energy_eV": {"reaction": "Mo(solid) + 2 HCl(g) + NH3(g) + 2 H2O(g) → MoO2(NH)Cl2* + 4 H2(g)", "rev-vdW-DF2": -5.32, "r²SCAN+rVV10": -5.67, "optB88-vdW": -5.78, "RPBE": -3.5, "range": "2.28 eV, 45% of their mean size (0.46 eV without RPBE)", "signs": "agree"}, "in_rev-vdW-DF2": {"bonded": "Mo to 4 Mo; Cl to 1 Mo; N to 1 Mo; O to 1 Mo (×2)", "bonds_to_the_slab_Å": {"Mo1–Mo(s)": [2.86, 2.98, 3.0, 3.31], "Cl3–Mo(s)": [2.44], "N4–Mo(s)": [1.97], "O6–Mo(s)": [1.93], "O7–Mo(s)": [1.92]}, "own_bonds_Å": {"Mo1–Cl2": 2.32, "Mo1–Cl3": 2.67, "Mo1–N4": 1.92, "N4–H5": 1.02, "Mo1–O6": 1.89, "Mo1–O7": 1.89}, "bader_charge_e": -1.82, "bader_charges_e": {"Mo1": 1.92, "Cl2": -0.49, "Cl3": -0.57, "N4": -1.11, "H5": 0.38, "O6": -0.98, "O7": -0.98}, "work_function_eV": {"clean": 4.15, "with_it": 5.31}, "d_band_centre_of_the_bonded_atoms_when_clean_eV": -0.3, "largest_move_of_a_slab_atom_Å": 0.18, "wavenumbers_cm-1": "51 63 106 110 126 134 159 233 257 287 293 347 434 491 496 533 568 598 663 852 3375", "poses_and_their_eV_above_it_on_the_structures_mesh": [["Mo to 4 Mo; Cl to 1 Mo; N to 1 Mo; O to 1 Mo (×2)", 0.0], ["Mo to 4 Mo; Cl to 1 Mo; N to 1 Mo; O to 1 Mo (×2)", 0.04], ["Mo to 2 Mo and 1 N; Cl to 1 Mo (×2); N to 1 Mo; O to 1 Mo", 0.08], ["Mo to 2 Mo; Cl to 1 Mo (×2); N to 1 Mo; O to 1 Mo", 0.3]], "structure_Å": "Mo1 0.00 0.00 2.00; Cl2 0.21 0.21 4.31; Cl3 -1.89 -1.88 2.16; N4 1.36 1.34 1.80; H5 1.89 1.85 2.52; O6 -1.51 1.11 1.75; O7 1.10 -1.52 1.75; Mo(s) -1.71 -1.71 -0.27; Mo(s) 1.32 1.31 -0.17; Mo(s) -1.64 1.23 -0.17; Mo(s) 1.24 -1.66 -0.17"}, "run_times": ["a search for a fragment's poses with the learned potential PET-MAD (115 atoms): 1,411 s on 16 vCPUs (AMD EPYC).", "relaxations with a learned potential, and not DFT (115 atoms): 29 s on one shared H100.", "rev-vdW-DF2 relaxation of a slab, 6 runs (108 to 115 atoms): 56 to 661 s each on 16 vCPUs (AMD EPYC, Intel Xeon).", "rev-vdW-DF2 single point on a slab, with a search for lower electronic states, 3 runs (108 to 115 atoms): 31 to 1,487 s each on 16 vCPUs (AMD EPYC, Intel Xeon).", "r²SCAN+rVV10 single point on a slab, with a search for lower electronic states, 2 runs (108 to 115 atoms): 227 to 518 s each on 16 vCPUs (AMD EPYC, Intel Xeon).", "optB88-vdW single point on a slab, with a search for lower electronic states, 2 runs (108 to 115 atoms): 95 to 116 s each on 16 vCPUs (AMD EPYC, Intel Xeon).", "RPBE single point on a slab, with a search for lower electronic states, 2 runs (108 to 115 atoms): 114 to 122 s each on 16 vCPUs (Intel Xeon).", "rev-vdW-DF2 force constants of an adsorbate by finite differences in the DFT code, 2 runs (115 atoms): 539 to 721 s each on 16 vCPUs (AMD EPYC, Intel Xeon)."]}